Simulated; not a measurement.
{"formula": "Au2Ga3Al", "space_group": "P-4m2", "property": "orbital make-up of the electronic states", "method": {"name": "r²SCAN, with Löwdin's projections of the states", "program": "our DFT code", "known_error": "In our tests on 61 crystals, our DFT code and VASP agreed within 0.05 eV on a centre and 1 point on a share nine times in ten, but another choice of orbitals often changes a share by 10 to 60% of itself, and typically moves a centre by 0.1 eV, or by 0.3 for an early metal's d and 0.7 for a metal's p."}, "notes": ["Our DFT code projects the states on free atoms' orbitals, made orthogonal by Löwdin's method, and our own script averages over energy, so counts and shares are approximate.", "A shell's centre is the mean energy of the middle 80% of its filled states, over all its element's atoms, and its marks are the means around their 10% and 90% points. Its count includes its share of the bonds, so a formally empty shell has one too.", "Energies are from the Fermi level, and states are counted down to −12 eV, or −17 for Ga 4s, Ga 4p and Al 3p. A shell may have gaps between its marks, so its centre is a mean and needn't be a level. Weight in a distant band can pull a mark far out, and the centre too.", "Densities of states are of both spins, and are converged to about 5%, except beside narrow peaks and in dips. Those at the Fermi level are averaged over about 0.1 eV, so beside a steep edge they take in its tail.", "The rest of the states lies in shells that aren't named, such as most elements' outer s, or in no orbital, as between the atoms. Most metals' empty p shells aren't projected on, so their neighbours' counts and shares take in part of that weight.", "These states are calculated without spin–orbit coupling, which would split Au 5d."], "values": {"filled_shells": {"Au 5d": {"electrons_per_atom": 9.5, "centre_eV": -5.96, "lower_mark_eV": -7.2, "upper_mark_eV": -4.6}, "Ga 4s": {"electrons_per_atom": 1.2, "centre_eV": -6.46, "lower_mark_eV": -9.8, "upper_mark_eV": -1.5}, "Ga 4p": {"electrons_per_atom": 2.1, "centre_eV": -3.89, "lower_mark_eV": -8.4, "upper_mark_eV": -0.6}, "Al 3p": {"electrons_per_atom": 2.0, "centre_eV": -4.19, "lower_mark_eV": -8.8, "upper_mark_eV": -0.7}}, "states_at_the_fermi_level_per_eV_per_atom": 0.3, "mean_states_per_eV_per_atom_in_ranges_from_the_fermi_level": {"−1.5 to 0 eV": 0.33, "−0.3 to 0 eV": 0.32, "0 to 0.3 eV": 0.28, "0 to 1.5 eV": 0.25}, "shares_at_the_fermi_level_percent": {"Ga 4p": 51, "Ga 4s": 15, "Al 3p": 14, "Au 5d": 7, "the rest": 12}, "states_at_the_fermi_level_per_eV_per_atom_of_its_element": {"Au 5d": 0.066, "Ga 4s": 0.091, "Ga 4p": 0.31, "Al 3p": 0.26}}, "structure": {"cell": {"a": 4.295, "c": 6.038}, "sites": [["Au", "2g", 0, 0.5, 0.2567], ["Ga", "1a", 0, 0, 0], ["Ga", "1b", 0.5, 0.5, 0], ["Ga", "1c", 0.5, 0.5, 0.5], ["Al", "1d", 0, 0, 0.5]], "relaxed_in": "r²SCAN", "starting_structure": "a calculated one from the Open Quantum Materials Database"}, "ground_state": {"method": "r²SCAN", "program": "our DFT code", "energy_above_hull_meV_per_atom": 4, "magnetic_order": "none"}, "notes_on_the_results": {"notes": ["Within 1.5 eV of the Fermi level the density of states, per eV and atom and averaged over about 0.1 eV, is highest (0.36) at −1.10 eV. Within 1.5 eV of the Fermi level it is lowest (0.22) at +1.25 eV."]}, "run_times": {"this_property": ["Our DFT code, r²SCAN single point with density of states (6 atoms, 384 k-points, 2,475-point k-mesh for the density of states): 47 s on 4 vCPUs (AMD EPYC)."]}}